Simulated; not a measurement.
{"material": "amorphous SiO₂/largely crystalline HfO₂ with an oxide layer of 50% La and 50% Lu", "family": "dipole layers between amorphous silica and largely crystalline hafnia", "design": {"dopant": "La", "codopant": "Lu", "share": 50}, "added_cations_1e14_per_cm2": {"La": 3.63, "Lu": 3.63}, "method": "Learned potentials made this structure. NEP89 quenched the two films, and PET-MAD relaxed them, and then, with every mass set to 25 u, melted the middle of the stack at 5000 K, held it at 3200 K for 4.5 ps, cooled it to 1400 K in 9 ps and then to 100 K, and relaxed it. r²SCAN at 500 eV (PAW, Γ point, dipole correction) then relaxed it for up to 12 steps, towards 0.12 eV/Å. Atoms tagged 0 stayed where the potentials put them, and those tagged 2 moved as one body. The undoped stacks' and crystalline oxides' values were calculated beforehand in the DFT code, with the same PAW files. A threshold shift is the vacuum step of a blank, which is the same stack with a layer of HfO₂, less this stack's.", "check_against_measurements": "This method missed its check: for six elements, differences between mean shifts were 0.32 V off, where 0.25 was allowed and predicting no change gives 0.44. That supports a large change's direction, and not its size. The other quantities are unchecked. No measured shift was compared for Lu.", "limits": "There is no silicon channel, gate metal or fixed charge, and the layer was put at the interface by hand. The potentials have no explicit long-range electrostatics. PET-MAD's energies favour large dipoles more than r²SCAN's do, so it probably exaggerates differences between layers. The slab's free faces can set its gap. The melt's height is fixed by an assumed volume for each oxide, which the added thickness mostly repeats.", "note": "This is one small glass. Its step scatters from glass to glass by 0.6 to 1.2 V, depending on the layer, so only the mean of many is a prediction. A state's shares are as the DFT code divides it among the atoms, and another division would give other shares.", "zero_of_the_shifts": "The blank only adds HfO₂ to HfO₂, which should shift nothing, yet its vacuum step lies 0.26 ± 0.05 V from that of the stack with no layer, for an unknown cause. So the zero of these shifts is unsure by about that much, and those from the blank were mostly more negative than the measured ones.", "threshold_shift_of_all_cells_V": {"mean": -0.413, "standard_error": 0.068, "cells": 128, "mean_from_the_stack_with_no_layer": -0.148}, "r2SCAN": {"vacuum_step_hafnia_less_silica_eV": -0.515, "slab_gap_eV": 4.336, "highest_filled_state_shares": {"Si": 0.0, "O": 0.96, "Hf": 0.04, "Lu": 0.0, "La": 0.0}, "lowest_empty_state_shares": {"Si": 0.04, "O": 0.47, "Hf": 0.16, "Lu": 0.06, "La": 0.27}, "threshold_shift_V": -1.506, "largest_force_left_eV_per_angstrom": 0.099, "dopants": {"La": {"effective_coordination_number": 5.13, "oxygen_bond_angstrom": 2.417, "share_of_its_oxygens_on_Si": 0.62, "share_of_its_oxygens_on_Hf": 0.62}, "Lu": {"effective_coordination_number": 4.79, "oxygen_bond_angstrom": 2.205, "share_of_its_oxygens_on_Si": 0.47, "share_of_its_oxygens_on_Hf": 0.65}}, "Si_O_Si_bridges": 38, "oxygens_on_one_Si": 20, "O_O_bonds": 0}, "structure_from_the_learned_potentials": {"cell_angstrom": [10.5, 10.5, 29.0], "elements": "Si O O Si O O Si O O O O O O O O O O O Si Si O Si O O O O Si Si O O Si O O Si Si O Si O Si Si O O O O Si Si O O O O O O O Si Si O O O Si Si Si O O Si O O O Si O O O Si O Hf Hf O Hf O O O Hf O O Hf O O O O O O Hf Hf Hf O O O O Hf O Hf Hf O O Hf Hf O O Hf O Hf Hf O Hf O Hf O Hf O O O O O Hf O O Hf O O O Hf O O O O O O O O O O O Hf O Hf Lu Lu O O La O O La Lu O O O La O La O O Lu O O", "tags": "11011001011100100110111101100100010001010000011110010010001101101000101011122212211221222112121122221112122112222112111122112212112121122122111211111111111111111111", "positions_angstrom": [[5.214, 9.485, 10.99], [3.165, 6.628, 9.665], [6.627, 9.704, 5.248], [1.052, 1.246, 10.808], [9.511, 5.829, 11.43], [6.718, 4.893, 7.442], [4.509, 2.993, 8.155], [5.853, 2.941, 9.067], [7.6, 8.615, 7.54], [8.998, 0.151, 16.186], [7.04, 6.189, 12.093], [6.587, 1.335, 15.324], [5.556, 5.339, 5.104], [1.045, 4.351, 5.765], [4.117, 9.946, 9.814], [8.348, 3.036, 8.105], [1.243, 9.675, 5.379], [7.54, 4.562, 10.071], [1.671, 6.456, 10.373], [0.204, 8.68, 6.155], [1.314, 0.981, 12.362], [4.363, 9.44, 16.632], [0.496, 9.174, 15.161], [0.72, 7.672, 9.918], [4.457, 6.346, 7.224], [9.078, 9.304, 9.669], [1.59, 2.171, 13.527], [7.862, 9.688, 6.324], [9.864, 2.401, 6.068], [1.182, 4.914, 10.042], [4.021, 10.445, 8.264], [7.293, 3.114, 5.657], [2.915, 6.08, 5.131], [1.057, 3.36, 9.699], [3.371, 5.82, 8.287], [4.822, 3.277, 6.575], [7.117, 3.914, 8.685], [0.921, 10.362, 9.989], [1.555, 5.878, 6.021], [8.04, 5.93, 10.846], [3.652, 4.265, 8.704], [3.831, 10.454, 5.144], [1.917, 5.953, 7.602], [3.85, 1.557, 8.354], [6.113, 4.17, 6.103], [9.391, 9.17, 15.527], [6.496, 9.114, 10.043], [6.54, 2.967, 12.888], [4.76, 8.327, 12.062], [1.891, 1.73, 5.997], [5.171, 9.845, 7.283], [2.259, 2.334, 10.315], [8.015, 0.734, 6.813], [0.844, 2.901, 6.501], [8.751, 4.663, 15.883], [9.223, 9.119, 5.647], [2.683, 10.059, 7.429], [0.941, 3.118, 8.115], [0.148, 9.066, 9.353], [7.727, 8.518, 9.185], [2.395, 0.167, 5.942], [1.895, 6.577, 11.94], [8.339, 8.946, 14.31], [8.362, 2.306, 6.634], [5.597, 0.189, 12.023], [4.749, 7.971, 5.225], [0.517, 7.113, 5.763], [4.431, 6.442, 5.61], [7.888, 6.984, 9.603], [0.293, 8.938, 7.762], [10.412, 2.39, 10.426], [5.069, 9.499, 5.684], [9.791, 5.222, 18.373], [1.156, 2.19, 19.849], [7.176, 0.526, 17.181], [3.612, 9.091, 22.076], [4.73, 7.342, 22.365], [6.095, 0.34, 23.837], [2.195, 7.594, 20.017], [3.611, 5.596, 22.077], [4.728, 0.341, 22.362], [5.531, 1.751, 17.743], [0.478, 1.8, 14.656], [7.393, 9.085, 23.466], [3.612, 2.093, 22.075], [4.666, 5.446, 17.987], [8.863, 5.588, 22.077], [6.139, 2.085, 21.879], [8.538, 0.335, 23.888], [1.995, 6.57, 14.614], [1.602, 7.705, 16.22], [2.145, 9.09, 23.47], [1.128, 6.055, 19.741], [3.288, 3.843, 23.889], [5.558, 4.355, 15.355], [7.833, 1.581, 18.857], [8.537, 3.834, 23.886], [4.727, 3.844, 22.363], [8.542, 7.337, 23.894], [7.39, 2.085, 23.463], [1.463, 9.484, 19.736], [9.986, 7.323, 19.964], [7.867, 5.834, 16.59], [2.142, 2.092, 23.465], [6.291, 4.887, 13.471], [0.846, 3.842, 23.839], [8.864, 9.085, 22.076], [8.804, 6.986, 18.278], [4.514, 9.168, 18.208], [9.982, 7.337, 22.368], [9.978, 3.837, 22.363], [0.893, 9.08, 21.886], [7.393, 5.586, 23.466], [9.438, 7.987, 16.673], [5.854, 8.97, 19.638], [3.294, 7.344, 23.896], [1.278, 4.234, 17.254], [1.266, 9.157, 17.786], [0.004, 0.381, 20.214], [5.58, 6.868, 14.319], [6.141, 9.083, 21.882], [6.1, 7.337, 23.839], [5.949, 2.187, 19.669], [4.746, 3.712, 20.262], [6.096, 3.84, 23.837], [2.142, 5.592, 23.469], [0.262, 2.498, 17.971], [0.889, 2.085, 21.881], [9.999, 3.493, 20.311], [8.838, 3.34, 18.708], [6.14, 5.587, 21.881], [1.567, 6.249, 17.624], [0.89, 5.586, 21.883], [7.326, 9.449, 18.385], [2.385, 0.725, 19.302], [3.288, 0.343, 23.887], [8.862, 2.084, 22.073], [5.256, 0.346, 20.247], [0.851, 7.336, 23.844], [0.847, 0.342, 23.838], [1.857, 4.133, 19.259], [5.601, 5.512, 19.657], [4.893, 7.314, 20.32], [9.978, 0.336, 22.364], [5.705, 6.191, 16.41], [3.645, 6.681, 13.115], [5.858, 9.346, 15.938], [8.338, 4.497, 14.298], [8.33, 1.997, 14.237], [6.951, 6.937, 18.895], [3.21, 2.05, 13.858], [4.551, 2.42, 11.94], [4.581, 2.403, 15.863], [4.478, 4.781, 12.616], [3.532, 8.165, 16.033], [2.603, 3.055, 16.506], [1.331, 0.757, 16.574], [7.114, 4.06, 19.368], [0.196, 5.527, 13.323], [8.469, 3.218, 16.585], [3.624, 0.315, 16.207], [6.275, 8.821, 13.859], [1.268, 3.612, 12.906], [10.378, 4.855, 15.791]]}, "structure_after_r2SCAN": {"cell_angstrom": [10.5, 10.5, 29.0], "elements": "Si O O Si O O Si O O O O O O O O O O O Si Si O Si O O O O Si Si O O Si O O Si Si O Si O Si Si O O O O Si Si O O O O O O O Si Si O O O Si Si Si O O Si O O O Si O O O Si O Hf Hf O Hf O O O Hf O O Hf O O O O O O Hf Hf Hf O O O O Hf O Hf Hf O O Hf Hf O O Hf O Hf Hf O Hf O Hf O Hf O O O O O Hf O O Hf O O O Hf O O O O O O O O O O O Hf O Hf Lu Lu O O La O O La Lu O O O La O La O O Lu O O", "tags": "11011001011100100110111101100100010001010000011110010010001101101000101011122212211221222112121122221112122112222112111122112212112121122122111211111111111111111111", "positions_angstrom": [[5.166, 9.454, 10.971], [3.147, 6.62, 9.664], [6.627, 9.704, 5.248], [1.02, 1.219, 10.78], [9.466, 5.884, 11.36], [6.718, 4.893, 7.442], [4.509, 2.993, 8.155], [5.856, 2.932, 9.052], [7.6, 8.615, 7.54], [8.861, 0.122, 16.119], [6.963, 6.221, 12.027], [6.463, 1.276, 15.242], [5.556, 5.339, 5.104], [1.045, 4.351, 5.765], [4.084, 9.944, 9.805], [8.348, 3.036, 8.105], [1.243, 9.675, 5.379], [7.529, 4.546, 10.076], [1.644, 6.442, 10.355], [0.204, 8.68, 6.155], [1.27, 0.934, 12.328], [4.189, 9.406, 16.461], [0.38, 9.189, 15.018], [0.695, 7.647, 9.877], [4.457, 6.346, 7.224], [9.05, 9.268, 9.68], [1.511, 2.158, 13.463], [7.862, 9.688, 6.324], [9.864, 2.401, 6.068], [1.159, 4.899, 10.027], [4.021, 10.445, 8.264], [7.293, 3.114, 5.657], [2.915, 6.08, 5.131], [1.034, 3.344, 9.7], [3.371, 5.82, 8.287], [4.822, 3.277, 6.575], [7.117, 3.914, 8.685], [0.895, 10.341, 9.96], [1.555, 5.878, 6.021], [7.986, 5.949, 10.81], [3.652, 4.265, 8.704], [3.831, 10.454, 5.144], [1.917, 5.953, 7.602], [3.85, 1.557, 8.354], [6.113, 4.17, 6.103], [9.285, 9.182, 15.395], [6.46, 9.115, 10.026], [6.441, 3.002, 12.828], [4.662, 8.286, 11.991], [1.891, 1.73, 5.997], [5.171, 9.845, 7.283], [2.231, 2.301, 10.29], [8.015, 0.734, 6.813], [0.844, 2.901, 6.501], [8.603, 4.734, 15.75], [9.223, 9.119, 5.647], [2.683, 10.059, 7.429], [0.941, 3.118, 8.115], [0.119, 9.043, 9.349], [7.692, 8.508, 9.179], [2.395, 0.167, 5.942], [1.83, 6.58, 11.919], [8.231, 8.996, 14.178], [8.362, 2.306, 6.634], [5.56, 0.122, 12.043], [4.749, 7.971, 5.225], [0.517, 7.113, 5.763], [4.431, 6.442, 5.61], [7.809, 6.961, 9.541], [0.293, 8.938, 7.762], [10.382, 2.362, 10.39], [5.069, 9.499, 5.684], [9.462, 5.315, 18.302], [0.82, 2.141, 19.709], [7.003, 0.422, 17.087], [3.275, 9.054, 21.92], [4.392, 7.306, 22.209], [5.757, 0.303, 23.682], [1.848, 7.543, 19.913], [3.274, 5.56, 21.921], [4.39, 0.305, 22.207], [5.317, 1.632, 17.612], [0.378, 1.836, 14.58], [7.056, 9.048, 23.31], [3.275, 2.057, 21.919], [4.34, 5.376, 17.81], [8.525, 5.552, 21.921], [5.802, 2.049, 21.723], [8.2, 0.299, 23.732], [1.838, 6.486, 14.572], [1.397, 7.664, 16.133], [1.807, 9.053, 23.314], [0.755, 6.022, 19.585], [2.951, 3.807, 23.733], [5.437, 4.358, 15.27], [7.614, 1.567, 18.686], [8.2, 3.797, 23.731], [4.39, 3.808, 22.207], [8.205, 7.301, 23.738], [7.052, 2.048, 23.308], [1.088, 9.409, 19.612], [9.67, 7.422, 19.804], [7.703, 5.92, 16.397], [1.804, 2.055, 23.309], [6.189, 4.936, 13.415], [0.508, 3.806, 23.683], [8.527, 9.048, 21.92], [8.476, 7.112, 18.118], [4.358, 9.158, 18.039], [9.644, 7.3, 22.212], [9.64, 3.8, 22.208], [0.556, 9.044, 21.73], [7.055, 5.55, 23.31], [9.332, 7.969, 16.504], [5.623, 8.904, 19.5], [2.956, 7.308, 23.74], [1.138, 4.192, 17.15], [1.069, 9.106, 17.651], [-0.348, 0.349, 20.058], [5.49, 6.876, 14.249], [5.803, 9.047, 21.726], [5.763, 7.301, 23.683], [5.701, 2.139, 19.521], [4.446, 3.638, 20.098], [5.758, 3.804, 23.681], [1.804, 5.556, 23.313], [0.017, 2.512, 17.801], [0.552, 2.049, 21.725], [9.676, 3.461, 20.156], [8.55, 3.39, 18.533], [5.803, 5.551, 21.725], [1.34, 6.215, 17.531], [0.553, 5.549, 21.727], [7.228, 9.288, 18.282], [2.038, 0.66, 19.173], [2.951, 0.307, 23.732], [8.524, 2.048, 21.917], [5.02, 0.287, 20.087], [0.513, 7.3, 23.688], [0.509, 0.305, 23.682], [1.555, 4.101, 19.172], [5.257, 5.45, 19.487], [4.611, 7.287, 20.156], [9.641, 0.3, 22.208], [5.516, 6.209, 16.357], [3.532, 6.691, 13.147], [5.714, 9.312, 15.834], [8.242, 4.562, 14.155], [8.203, 2.009, 14.188], [6.575, 6.838, 18.599], [3.13, 2.068, 13.808], [4.477, 2.45, 11.901], [4.443, 2.391, 15.755], [4.377, 4.802, 12.549], [3.36, 8.118, 15.893], [2.474, 3.008, 16.446], [1.185, 0.727, 16.505], [6.8, 4.025, 19.203], [0.118, 5.458, 13.25], [8.254, 3.299, 16.432], [3.466, 0.275, 16.014], [6.17, 8.875, 13.747], [1.213, 3.566, 12.766], [10.23, 4.877, 15.715]]}, "run_times": ["melt and quench of 2 cells with the learned potential PET-MAD, 64 runs (164 atoms): 2,017 to 5,329 s each on 4 vCPUs (AMD EPYC, Intel Xeon).", "r²SCAN relaxation, 128 runs (164 atoms): 129 to 757 s each on 16 vCPUs (AMD EPYC, Intel Xeon).", "HSE06 single point, 4 runs (164 atoms): 446 to 732 s each on 16 vCPUs (AMD EPYC, Intel Xeon)."]}